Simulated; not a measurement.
{"formula": "Ni7Pd", "space_group": "Fm-3m", "property": "band gap", "method": {"name": "HSE06, without phonons or spin–orbit coupling", "program": "dft", "known_error": "In our tests HSE06 closed several narrow gaps, of up to 0.3 eV, and an optical one of 0.75 eV. A zero can also be false where the real crystal has a lower symmetry."}, "notes": ["The remaining notes are on the crystal's structure and ground state.", "r²SCAN can give a metal moments that are too large, or that the real one lacks, and can choose the wrong order."], "structure": {"cell": {"a": 7.1}, "sites": [["Ni", "4a", 0, 0, 0], ["Ni", "24d", 0, 0.25, 0.25], ["Pd", "4b", 0.5, 0.5, 0.5]], "relaxed_in": "r²SCAN", "starting_structure": "a calculated one from the Alexandria database"}, "values": {"band_gap_eV": 0.0}, "ground_state": {"method": "r²SCAN", "program": "dft", "energy_above_hull_meV_per_atom": 41, "band_gap_eV": 0.0, "magnetic_order": "ferromagnetic"}, "notes_on_the_results": {"notes": ["Neither spin has a gap at the Fermi level in HSE06."]}, "run_times": {"this_property": ["HSE06 single point with band energies (8 atoms, 6×6×6 k-mesh, bands at 8 k-points, spin-polarised): 4.4 min on 16 vCPUs (AMD EPYC).", "HSE06 single point (8 atoms, 6×6×6 k-mesh, spin-polarised): 2.3 min on 16 vCPUs (AMD EPYC).", "Together these used 1.8 vCPU-hours."]}}